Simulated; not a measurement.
{"step": "CH2N* → HCN* + H*", "covered_by": "N*, 12 in the cell, or 8.2 a nm²", "face": "θ-CuAl₂(001)", "about": "Part of a network of reactions for the thermal atomic layer deposition of CuAl2 on itself. The slab was cut from the crystal at rev-vdW-DF2's lattice (a = 6.044, c = 4.870 Å), and is 7.1 Å thick, with its lowest 55% of atoms held and Al outermost. In rev-vdW-DF2 it had the lowest surface energy of 29 endings of 9 low-index faces that aren't polar, each in its smallest cell, at chemical potentials midway between those of the film's equilibria with its two neighbouring solids. In rev-vdW-DF2's tests of this slab with Cl, CO and an adatom, a finer k-mesh than the energies' moved an energy of adsorption by up to 0.07 eV (5.8%), a wider cell (where the site was the same) by 0.02 eV (1.8%), and more held layers by 0.10 eV (8.0%), where the percentages are of those energies' mean size. The film is taken to be this form of the crystal, though it may grow in another, or be amorphous.", "method": "Plane-wave PAW DFT in our DFT code. rev-vdW-DF2 made the structures and vibrations, from starts that learned potentials proposed, and r²SCAN+rVV10, optB88-vdW and RPBE are single points on those structures. optB88-vdW is close kin to rev-vdW-DF2, so their agreement shows little. RPBE has no dispersion, so it binds large fragments too weakly, to the slab and to each other. A star marks what is adsorbed. Energies are electronic, with no zero-point energy unless they say so. PET-MAD ran with D3 dispersion. The slab is Al64Cu24, with its lowest 48 atoms held, in a cell of 1.46 nm² by 22.5 Å, with a dipole correction. Its k-mesh is 3×3 for structures and 3×3 for energies, which are extrapolated from a Gaussian smearing of 0.2 eV. Each energy had a search for lower electronic states. rev-vdW-DF2's also tested for a magnet, and the other methods have spin only where it found one. In a bond or a structure the slab's atoms are marked (s) and the layer's (l), and z is from the slab's highest atom under the layer alone. Atoms count as bonded within 1.22 times the sum of their covalent radii plus 0.1 Å, and hollows of different stacking aren't told apart. Wavenumbers are with the slab held still, so by the reduced mass the stretch of a bond to one of its atoms is too low, by up to about half where that atom is much the lighter. The layer is held still too, so the stretch of a heavy atom's bond to one of its light atoms can be several times too low. The layer's copies are spectators, and whatever the equation names is added to them. Every structure has that same count, which stay whole on the slab but are arranged anew, and its energy is taken against the layer alone, as its own search arranged it, which needn't be the lowest way. What is added can squeeze the spectators into the rest of a small cell, which can cost more than on a wide face at this coverage. Only a metal atom that is added, bare or in a complex, may bond to spectators, and not if one of its ligands is their like. Any other bond to one counts as another species, and so as another step. Whether such a layer would form, or last at a process's temperature, isn't tested here. Each reactant and product is at its lowest found, in a cell of its own with the whole layer.", "the_layer_alone_in_rev-vdW-DF2": {"copies_by_their_bonds": {"N to 3 Al": 8, "N to 3 Al and 1 Cu": 4}, "it_rebuilds_the_face": "It moves atoms of the slab by up to about 1.5 Å."}, "search": "The learned potential PET-MAD began 18 scans and 40 guesses with the bonds half made, tried tops in 112 further arrangements of the spectators, and refined the lowest. DFT tried 3 of its lowest paths, and a lower one may exist. Moves between sites, of the spectators too, are taken to be faster than the step.", "known_errors": ["Against 15 barriers of small molecules on Ru, Rh, Ir and NiAl, derived from measurements (three are those of functionals that match molecular beams, one of them RPBE), the mean absolute error was 0.41 eV (46% of the mean size) in rev-vdW-DF2, 0.50 (55%) in r²SCAN+rVV10, 0.35 (39%) in optB88-vdW and 0.16 (18%) in RPBE. On average rev-vdW-DF2 put the 7 from the gas 0.56 eV (77%) too low, the 5 splittings on the surface 0.29 eV (31%) too low and the 3 recombinations 0.28 eV (22%) too high. In rev-vdW-DF2, 29 differences between them of over 0.2 eV (0.87 on average) were 58% off, and 86% had the right sign. So rev-vdW-DF2 missed our pass mark (0.2 eV and 25%, with differences under 50% off and 85% right in sign). RPBE met it. Trends between faces are barely tested. No measured case had a halogen, a precursor or a large ligand, or was on Mo or a silicide.", "That check is of clean faces. Among spectators only two values were checked, water's binding among O on Ru and CO's barrier to burning among O on Rh (with 0.44 of a layer, against the measured 0.5), and the mean absolute error was 0.18 eV (20% of the mean size) in rev-vdW-DF2, 0.33 (37%) in r²SCAN+rVV10, 0.18 (21%) in optB88-vdW and 0.27 (30%) in RPBE. These are too few for a pass.", "A lower arrangement may exist. A fragment that is no step's reactant has seldom had such a start.", "Of 161 random states and tops on covered faces, a search twice as long from another seed found one lower by over 0.1 eV for 29 (18%), by 1.12 eV at most, and only a higher one for 25. It found one for 1 of the 2 that had none.", "In 14 random cases with no spin in the narrower cells, VASP's r²SCAN+rVV10 gave the saddles' heights over their two ends within 0.008 eV of this program's on average (1.0% of their mean size), and 0.04 eV at worst."], "outcome": "The top is a saddle that was converged on DFT's forces, with a negative curvature along its mode. DFT relaxations from its two sides gave the structures before and after it. Those could stop at 0.05 eV/Å, so either may be a shelf and no true minimum.", "top_above_the_reactants_eV": {"covered": {"rev-vdW-DF2": 1.05, "r²SCAN+rVV10": 0.94, "optB88-vdW": 1.14, "RPBE": 1.21, "range": "0.27 eV, 25% of their mean size (0.20 eV without RPBE)"}, "clean": {"rev-vdW-DF2": 1.29, "r²SCAN+rVV10": 1.4, "optB88-vdW": 1.21, "RPBE": 1.33}}, "top_above_the_products_eV": {"covered": {"rev-vdW-DF2": 0.43, "r²SCAN+rVV10": 0.38, "optB88-vdW": 0.54, "RPBE": 0.47, "range": "0.16 eV, 35% of their mean size (0.16 eV without RPBE)"}, "clean": {"rev-vdW-DF2": 0.39, "r²SCAN+rVV10": 0.25, "optB88-vdW": 0.45, "RPBE": 0.4}}, "reaction_energy_eV": {"covered": {"rev-vdW-DF2": 0.62, "r²SCAN+rVV10": 0.56, "optB88-vdW": 0.6, "RPBE": 0.74, "range": "0.18 eV, 29% of their mean size (0.06 eV without RPBE)", "signs": "agree"}, "clean": {"rev-vdW-DF2": 0.9, "r²SCAN+rVV10": 1.16, "optB88-vdW": 0.76, "RPBE": 0.92}}, "rise_of_the_top_from_the_clean_face_eV": {"rev-vdW-DF2": -0.65, "r²SCAN+rVV10": -0.9, "optB88-vdW": -0.58, "RPBE": -0.29, "range": "0.61 eV, 101% of their mean size (0.32 eV without RPBE)", "signs": "agree"}, "rates": {"about": "By transition-state theory, at kT/h over the highest in free energy of the top and the two sides, with no tunnelling, diffusion or count of equivalent paths. Where two fragments meet, a constant is per site, and is to be multiplied by both coverages. The adsorbate's atoms vibrate harmonically on a rigid slab, with imaginary modes and those under 50 cm⁻¹ raised to that, which understates the entropy of what is loosely bound. They leave out the layer's own vibrations and the entropy of its arrangements.", "°C": [200, 300, 400], "forward": {"rev-vdW-DF2_zero_point_change_to_the_top_eV": -0.16, "rev-vdW-DF2_prefactor_over_the_top_at_300_°C_per_s": "6.2e+12", "log10_rate_constant_per_s": {"rev-vdW-DF2": [3.3, 5.0, 6.2], "r²SCAN+rVV10": [4.4, 6.0, 7.0], "optB88-vdW": [2.3, 4.2, 5.5], "RPBE": [1.6, 3.6, 5.0], "range": [2.8, 2.4, 2.0], "range_without_RPBE": [2.1, 1.8, 1.5]}}, "backward": {"rev-vdW-DF2_zero_point_change_to_the_top_eV": -0.05, "rev-vdW-DF2_prefactor_over_the_top_at_300_°C_per_s": "8.0e+12", "log10_rate_constant_per_s": {"rev-vdW-DF2": [8.8, 9.6, 10.1], "r²SCAN+rVV10": [9.3, 10.0, 10.5], "optB88-vdW": [7.6, 8.6, 9.2], "RPBE": [8.4, 9.2, 9.8], "range": [1.7, 1.4, 1.3], "range_without_RPBE": [1.7, 1.4, 1.3]}}}, "in_rev-vdW-DF2": {"apart": {"CH2N*": "C to 1 Al; N to 2 Al", "HCN*": "C to 1 Al; N to 2 Al", "H*": "H to 2 Al"}, "along_the_path": {"before": {"eV_against_the_top_on_the_structures_mesh": -0.96, "parting_C1–H3_Å": 1.11, "bonded": "C to 1 Al; N to 2 Al"}, "top": {"eV_against_the_top_on_the_structures_mesh": 0.0, "parting_C1–H3_Å": 1.58, "bonded": "C to 1 Al; H to 1 Al and 1 Cu; N to 2 Al"}, "after": {"eV_against_the_top_on_the_structures_mesh": -0.36, "parting_C1–H3_Å": 2.55, "bonded": "C to 1 Al; H to 1 Al and 1 Cu; N to 2 Al"}}, "at_the_top": {"bonds_to_the_slab_Å": {"C1–Al(s)": [2.0], "H3–Cu(s)": [1.68], "H3–Al(s)": [2.01], "N4–Al(s)": [1.84, 1.9]}, "own_bonds_Å": {"C1–H2": 1.11, "C1–N4": 1.37}, "bader_charge_e": -2.28, "bader_charges_e": {"C1": -0.17, "H2": 0.03, "H3": -0.37, "N4": -1.76}, "work_function_eV": {"the_layer_alone": 4.26, "with_it": 4.06}, "wavenumbers_cm-1": "903i 251 340 369 511 632 720 928 1199 1218 1330 2877", "to_the_nearest_spectators_Å": ["N4–N(l) 3.01", "N4–N(l) 3.07", "N4–N(l) 3.21"], "structure_Å": "C1 0.00 0.00 0.30; H2 -0.27 -0.61 1.19; H3 -0.79 -1.11 -0.50; N4 -0.66 1.19 0.14; Al(s) 1.69 -0.27 -0.74; Cu(s) -0.16 -1.69 -1.93; Al(s) -2.64 -1.80 -0.85; Al(s) -2.50 1.08 0.08; Al(s) 0.28 2.47 -0.91; N(l) -0.33 4.15 -0.29; N(l) -3.30 2.67 -0.31; N(l) -3.40 -0.47 0.16"}}, "doubts": ["Some of these results are doubtful; see the notes after them."], "notes_on_the_results": {"doubts": ["CH2N*, with the layer, moves an atom of the slab by about 2.0 Å, so it doesn't simply lie on the face as that was cut.", "HCN*, with the layer, moves an atom of the slab by about 1.74 Å, so it doesn't simply lie on the face as that was cut.", "HCN* on the clean face moves distant atoms of the slab by up to 0.57 Å, so its energy may include a change of the face itself.", "H*, with the layer, moves an atom of the slab by about 1.46 Å, so it doesn't simply lie on the face as that was cut.", "The top, with the layer, moves an atom of the slab by about 1.81 Å, so it doesn't simply lie on the face as that was cut.", "The clean face's top moves an atom of the slab by 0.85 Å, so it doesn't simply lie on the face as that was cut."]}, "run_times": ["a search for a fragment's layers with the learned potential PET-MAD (112 atoms): 2,345 s on 16 vCPUs (AMD EPYC).", "anneals by molecular dynamics, and relaxations with a learned potential, and not DFT (100 atoms): 89 s on one shared H100.", "relaxations with a learned potential, and not DFT (100 atoms): 1 s on one shared H100.", "rev-vdW-DF2 relaxation of a slab in our DFT code, 5 runs (100 atoms): 64 to 110 s each on 16 vCPUs (AMD EPYC).", "rev-vdW-DF2 single point on a slab in our DFT code, with a search for lower electronic states, 3 runs (100 to 104 atoms): 33 to 245 s each on 16 vCPUs (AMD EPYC).", "a search for a fragment's poses with the learned potential PET-MAD (92 atoms): 264 s on 16 vCPUs (AMD EPYC).", "a search for a step's saddles with the learned potential PET-MAD, 2 runs (92 to 104 atoms): 962 to 1,722 s each on 16 vCPUs (AMD EPYC, Intel Xeon).", "a search for a fragment's poses among spectators with the learned potential PET-MAD (104 atoms): 793 s on 16 vCPUs (Intel Xeon).", "rev-vdW-DF2 search for a saddle and its ends in our DFT code, with the learned potential PET-MAD choosing the steps (104 atoms): 901 s on 16 vCPUs (AMD EPYC).", "r²SCAN+rVV10 single point on a slab in our DFT code, with a search for lower electronic states, 2 runs (100 to 104 atoms): 102 to 174 s each on 16 vCPUs (AMD EPYC).", "optB88-vdW single point on a slab in our DFT code, with a search for lower electronic states, 2 runs (100 to 104 atoms): 43 to 76 s each on 16 vCPUs (AMD EPYC).", "RPBE single point on a slab in our DFT code, with a search for lower electronic states, 2 runs (100 to 104 atoms): 30 to 36 s each on 16 vCPUs (AMD EPYC).", "rev-vdW-DF2 force constants of an adsorbate by finite differences in our DFT code (104 atoms): 535 s on 16 vCPUs (AMD EPYC)."]}